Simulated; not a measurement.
{"material": "amorphous Ta₀.₆Ti₀.₄O₂.₃ on monolayer MoTe₂", "family": "amorphous insulators on monolayer channels", "design": {"channel": "MoTe2", "host": "Ta", "guest": "Ti", "share": 0.4, "nitrogen": 0}, "what": "one periodic stack of amorphous Ta₀.₆Ti₀.₄O₂.₃ and monolayer MoTe₂, with two interfaces", "formula": "Mo12Ta24Ti16H8O96Te24", "method": "A stack is periodic, with one perfect trigonal prismatic sheet of 12 formula units between the two faces of a film of the insulator. The film was melted and quenched alone by the learned potential PET-MAD, with every mass set to 25 u, and four hydrogens on each face, which extra anions balance (two H₂O in an oxide). Restraints kept it within 21 Å, the anions apart, and each hydrogen on an anion near its face. That potential, with D3's dispersion, laid the sheet on the film and set the stack's height. Then r²SCAN+rVV10 relaxed its atoms for up to about eight steps at Γ, and r²SCAN at one other k-point lined up the sheet and the film's middle by the potentials at their atoms. The insulator's edges are medians over 6 cells of the glass alone, which PET-MAD quenched and r²SCAN relaxed. They are from PBE0 with 1/ε∞ of exact exchange, in one snapshot of PET-MAD's zero-point and 300 K vibrations. The sheet is cut from the 2H crystal, as r²SCAN+rVV10 relaxes that. Its edges are the free sheet's in HSE06, each moved as spin–orbit coupling moves r²SCAN's. The code is our DFT code, but for the crystal, the spin–orbit shifts and the glass's ε∞, which are VASP's.", "check_against_measurements": {"summary": "This method failed its check, against 20 barriers for holes by photoemission on MoS₂ and WS₂ of one or more layers. A change of insulator was 1.31 eV off (root mean square), where 0.5 was allowed and predicting no change gives 1.28. The values were 1.0 eV off, and the worst, one each of TiO₂ and ZnO, 2.5 eV. Three changes of channel on silica were 0.95 eV off, against 0.57. Six conduction edges by internal photoemission were from 0.4 eV too low to 1.4 eV too high. These figures are from before hydrogen was tethered to the anions in the melt. The channel's gap, which the barrier for electrons subtracts, is unchecked, as are the density, the permittivity and the bonds.", "properties": {}}, "caveats": ["The barriers rest on the dipoles of the film's faces, which the potential and the assumed amount of hydrogen set, and the standard errors leave that out. The potential feels no long-range field, and nothing keeps a film unpolarised. So a stack's barriers are for the film's middle, between faces whose own can differ by 2 eV. An insulator that is grown on a sheet may meet it quite differently, and its screening of the sheet's gap isn't included.", "A stack has a gap if r²SCAN gives it over 0.3 eV at its one k-point. The others are averaged in, and the mean is unsound if they are the majority.", "By our own rule, a cell is partly crystallised if its cations' strongest Bragg peak is over half a perfect crystal's. Glassy ones have 0.15 to 0.4 of it, and some lie between.", "The hybrid's gaps of these glasses can miss those of real films by about 2 eV either way. Silica's is 9.9 eV against a measured 8.9 (Afanas'ev and Stesmans, 2000).", "The quick quench leaves defects in some films, such as molecules of water, or silicon with under four anions."], "this_stack": {"electron_barrier_ev": 0.04, "hole_barrier_ev": 3.888, "r2scan_gap_at_one_k_point_ev": 0.739}, "mean_of_all_stacks": {"electron_barrier_ev": 0.236, "hole_barrier_ev": 3.693, "percent_with_a_gap": 93.75}, "partly_crystallised": false, "strongest_bragg_peak_of_the_cations": 0.226, "closest_pair_across_without_hydrogen": {"atoms": "Te–O", "angstrom": 3.06}, "hydrogens_on_no_anion": 0, "oxygens_with_two_or_more_hydrogens": 0, "quench_ps": 13.8, "structure_from_learned_potential": {"lattice_angstrom": [[12.271, 0.0, 0.0], [-6.135, 10.627, 0.0], [0.0, 0.0, 25.632]], "sites_fractional": [["Mo", 0.1675, 0.6724, 0.0666], ["Te", 0.832, 0.3372, 0.9966], ["Te", 0.835, 0.3392, 0.1374], ["Mo", 0.3328, 0.0038, 0.0672], ["Te", 1.0, 0.6696, 0.9959], ["Te", 0.0005, 0.6726, 0.1365], ["Mo", 0.1667, 0.1718, 0.0648], ["Te", 0.8319, 0.8367, 0.9958], ["Te", 0.8346, 0.8386, 0.1364], ["Mo", 0.3343, 0.504, 0.0672], ["Te", 0.9991, 0.1717, 0.9954], ["Te", 0.0002, 0.1721, 0.1343], ["Mo", 0.4993, 0.8378, 0.0672], ["Te", 0.1695, 0.5053, 0.9973], ["Te", 0.1666, 0.5055, 0.1364], ["Mo", 0.4999, 0.337, 0.0674], ["Te", 0.1682, 0.0044, 0.9956], ["Te", 0.1634, 0.0048, 0.135], ["Mo", 0.6669, 0.6712, 0.0669], ["Te", 0.3358, 0.3385, 0.9961], ["Te", 0.3312, 0.3355, 0.137], ["Mo", 0.8326, 0.0039, 0.0657], ["Te", 0.4998, 0.6711, 0.9972], ["Te", 0.5001, 0.6712, 0.1373], ["Mo", 0.6677, 0.1714, 0.068], ["Te", 0.3339, 0.8385, 0.9965], ["Te", 0.3329, 0.8379, 0.1375], ["Mo", 0.8339, 0.5046, 0.0669], ["Te", 0.5016, 0.1703, 0.9985], ["Te", 0.4991, 0.17, 0.1376], ["Mo", 0.9992, 0.8374, 0.0653], ["Te", 0.6661, 0.5032, 0.997], ["Te", 0.6671, 0.5044, 0.137], ["Mo", 0.0001, 0.3394, 0.066], ["Te", 0.6651, 0.0046, 0.9969], ["Te", 0.6672, 0.0036, 0.1371], ["O", 0.6656, 0.7547, 0.6895], ["Ti", 0.5816, 0.0071, 0.3586], ["O", 0.7688, 0.1214, 0.4408], ["O", 0.3817, 0.1344, 0.7746], ["Ta", 0.1066, 0.5273, 0.4278], ["O", 0.3613, 0.9173, 0.5878], ["Ta", 0.3039, 0.7327, 0.5925], ["O", 0.3773, 0.784, 0.6582], ["O", 0.5661, 0.3792, 0.7207], ["Ti", 0.9267, 0.3395, 0.571], ["O", 0.9146, 0.2694, 0.2977], ["O", 0.2616, 0.3464, 0.3436], ["O", 0.5363, 0.7101, 0.4631], ["O", 0.2857, 0.2895, 0.4521], ["Ta", 0.1612, 0.5708, 0.8098], ["Ta", 0.7062, 0.3845, 0.7474], ["Ti", 0.4609, 0.0592, 0.5365], ["O", 0.6716, 0.7104, 0.353], ["O", 0.1021, 0.4888, 0.8761], ["Ta", 0.4797, 0.1343, 0.8317], ["O", 0.4424, 0.1899, 0.8878], ["Ti", 0.5715, 0.2947, 0.3499], ["O", 0.4415, 0.5397, 0.2865], ["Ti", 0.6418, 0.6953, 0.6176], ["O", 0.0073, 0.7158, 0.6489], ["O", 0.1754, 0.1376, 0.5294], ["O", 0.4014, 0.2362, 0.3836], ["O", 0.1516, 0.7073, 0.563], ["Ta", 0.2594, 0.4936, 0.318], ["O", 0.1342, 0.9724, 0.6031], ["Ta", 0.6843, 0.8995, 0.7179], ["O", 0.0649, 0.1595, 0.7757], ["O", 0.6231, 0.3319, 0.431], ["Ti", 0.8353, 0.8378, 0.3638], ["Ti", 0.6715, 0.2323, 0.6432], ["Ti", 0.7202, 0.0156, 0.6071], ["Ta", 0.431, 0.7792, 0.469], ["Ta", 0.5078, 0.553, 0.4999], ["O", 0.5793, 0.0692, 0.5998], ["O", 0.2195, 0.8713, 0.3287], ["O", 0.3975, 0.1442, 0.5792], ["O", 0.9221, 0.9307, 0.4998], ["O", 0.9521, 0.479, 0.6023], ["O", 0.3893, 0.1215, 0.4823], ["O", 0.6547, 0.8497, 0.5988], ["Ti", 0.2604, 0.1434, 0.5983], ["O", 0.2905, 0.1825, 0.6673], ["O", 0.7475, 0.6328, 0.6315], ["O", 0.8874, 0.6327, 0.5536], ["O", 0.2252, 0.5544, 0.6059], ["Ta", 0.0897, 0.9933, 0.4857], ["O", 0.2668, 0.6603, 0.4561], ["O", 0.6349, 0.6474, 0.5448], ["O", 0.7096, 0.3855, 0.6219], ["O", 0.1065, 0.8514, 0.4923], ["O", 0.418, 0.739, 0.544], ["O", 0.7288, 0.0374, 0.33], ["O", 0.2771, 0.4425, 0.6892], ["O", 0.508, 0.1485, 0.6771], ["Ti", 0.0334, 0.6909, 0.5192], ["O", 0.2974, 0.6709, 0.3021], ["Ta", 0.8523, 0.563, 0.6228], ["O", 0.427, 0.9345, 0.7399], ["Ti", 0.0437, 0.7338, 0.3314], ["Ta", 0.9022, 0.3975, 0.3331], ["O", 0.1715, 0.4328, 0.7862], ["O", 0.4994, 0.3934, 0.5154], ["O", 0.1853, 0.415, 0.2534], ["O", 0.8159, 0.5327, 0.7976], ["O", 0.9004, 0.3867, 0.4066], ["O", 0.3332, 0.941, 0.8367], ["O", 0.4448, 0.9582, 0.3144], ["O", 0.1052, 0.5897, 0.7386], ["O", 0.8266, 0.0188, 0.6611], ["Ta", 0.5272, 0.5568, 0.3594], ["O", 0.1303, 0.0442, 0.4181], ["Ti", 0.3977, 0.2389, 0.7221], ["Ta", 0.4464, 0.281, 0.4573], ["Ta", 0.3057, 0.4639, 0.6201], ["Ti", 0.964, 0.0758, 0.7111], ["O", 0.6047, 0.148, 0.3873], ["O", 0.3233, 0.3112, 0.7568], ["O", 0.1083, 0.4609, 0.3559], ["Ta", 0.4502, 0.8791, 0.8008], ["Ta", 0.7296, 0.2529, 0.4549], ["Ti", 0.1848, 0.322, 0.7418], ["O", 0.0137, 0.5764, 0.4701], ["O", 0.2237, 0.1045, 0.3167], ["O", 0.7358, 0.3482, 0.3249], ["O", 0.0236, 0.1732, 0.4742], ["O", 0.8088, 0.2166, 0.6144], ["O", 0.7929, 0.0472, 0.5394], ["Ta", 0.3303, 0.0388, 0.295], ["O", 0.3878, 0.5809, 0.3735], ["O", 0.9702, 0.5642, 0.3116], ["O", 0.138, 0.4136, 0.4618], ["O", 0.2693, 0.936, 0.6785], ["O", 0.8177, 0.9313, 0.4144], ["O", 0.7427, 0.2772, 0.7106], ["O", 0.6098, 0.9814, 0.6786], ["O", 0.8545, 0.3337, 0.5072], ["O", 0.1557, 0.6869, 0.3798], ["O", 0.3216, 0.7077, 0.8204], ["Ta", 0.9122, 0.1118, 0.3154], ["O", 0.6361, 0.2841, 0.8076], ["O", 0.5685, 0.8358, 0.7753], ["O", 0.9389, 0.7683, 0.3696], ["O", 0.8491, 0.5326, 0.7069], ["O", 0.0121, 0.1462, 0.2522], ["O", 0.5303, 0.5014, 0.4291], ["Ti", 0.3133, 0.7878, 0.3468], ["Ta", 0.1021, 0.8861, 0.668], ["O", 0.0262, 0.7848, 0.267], ["O", 0.0592, 0.8081, 0.7449], ["Ti", 0.218, 0.1944, 0.3727], ["O", 0.4769, 0.5712, 0.623], ["O", 0.3382, 0.485, 0.5234], ["Ta", 0.1823, 0.3103, 0.5106], ["O", 0.067, 0.3229, 0.558], ["O", 0.2626, 0.3083, 0.5862], ["O", 0.0335, 0.1626, 0.3643], ["Ta", 0.859, 0.0465, 0.4738], ["O", 0.4537, 0.9358, 0.4913], ["O", 0.8803, 0.9387, 0.3084], ["O", 0.6164, 0.1774, 0.5078], ["O", 0.4617, 0.8493, 0.3947], ["O", 0.025, 0.9746, 0.6947], ["O", 0.5737, 0.4416, 0.3326], ["O", 0.558, 0.0261, 0.8393], ["O", 0.0452, 0.636, 0.8249], ["O", 0.8274, 0.9859, 0.7586], ["Ta", 0.9894, 0.6406, 0.7556], ["O", 0.0647, 0.2351, 0.6894], ["Ta", 0.4414, 0.972, 0.66], ["O", 0.2926, 0.9985, 0.2294], ["O", 0.4889, 0.1924, 0.2958], ["H", 0.0968, 0.8496, 0.2478], ["H", 0.0454, 0.0903, 0.2479], ["H", 0.4453, 0.4852, 0.2604], ["H", 0.1328, 0.3246, 0.2481], ["H", 0.0546, 0.5153, 0.8971], ["H", 0.0543, 0.1228, 0.8096], ["H", 0.8211, 0.5205, 0.8345], ["H", 0.2527, 0.9184, 0.8215]]}, "structure_after_r2scan": {"lattice_angstrom": [[12.271, 0.0, 0.0], [-6.135, 10.627, 0.0], [0.0, 0.0, 25.632]], "sites_fractional": [["Mo", 0.208, 0.7217, 0.0639], ["Te", 0.8711, 0.3864, 0.994], ["Te", 0.8738, 0.3871, 0.1353], ["Mo", 0.3715, 0.0517, 0.0641], ["Te", 0.0387, 0.7188, 0.9942], ["Te", 0.0401, 0.7209, 0.1337], ["Mo", 0.2069, 0.2216, 0.0625], ["Te", 0.8713, 0.8857, 0.9933], ["Te", 0.8728, 0.8867, 0.1345], ["Mo", 0.373, 0.5519, 0.0643], ["Te", 0.0381, 0.2205, 0.9932], ["Te", 0.0399, 0.2215, 0.1322], ["Mo", 0.5383, 0.8864, 0.064], ["Te", 0.2082, 0.5546, 0.9945], ["Te", 0.2062, 0.5543, 0.134], ["Mo", 0.5385, 0.3859, 0.0647], ["Te", 0.2056, 0.0526, 0.9931], ["Te", 0.2038, 0.0549, 0.1328], ["Mo", 0.7065, 0.7201, 0.0643], ["Te", 0.3746, 0.3873, 0.9931], ["Te", 0.3714, 0.3851, 0.1345], ["Mo", 0.8717, 0.0518, 0.0637], ["Te", 0.5392, 0.7195, 0.9943], ["Te", 0.539, 0.7197, 0.1343], ["Mo", 0.7074, 0.2201, 0.0653], ["Te", 0.373, 0.8872, 0.9931], ["Te", 0.3731, 0.8864, 0.1346], ["Mo", 0.8719, 0.552, 0.0647], ["Te", 0.541, 0.2196, 0.9954], ["Te", 0.5379, 0.2181, 0.1349], ["Mo", 0.0376, 0.8866, 0.0635], ["Te", 0.7054, 0.5522, 0.9945], ["Te", 0.7055, 0.5529, 0.1348], ["Mo", 0.0387, 0.3883, 0.0636], ["Te", 0.7052, 0.0534, 0.9942], ["Te", 0.7061, 0.0518, 0.1347], ["O", 0.6377, 0.7309, 0.6922], ["Ti", 0.5731, 0.9924, 0.3588], ["O", 0.7662, 0.1077, 0.4431], ["O", 0.3621, 0.1334, 0.7709], ["Ta", 0.102, 0.5162, 0.4322], ["O", 0.3687, 0.9157, 0.587], ["Ta", 0.2956, 0.7295, 0.5976], ["O", 0.3807, 0.7822, 0.6606], ["O", 0.5551, 0.3742, 0.719], ["Ti", 0.9352, 0.3399, 0.5723], ["O", 0.9057, 0.2528, 0.3049], ["O", 0.2484, 0.3279, 0.3455], ["O", 0.5358, 0.7011, 0.4654], ["O", 0.2857, 0.2816, 0.4536], ["Ta", 0.1413, 0.5639, 0.8063], ["Ta", 0.6898, 0.3736, 0.7486], ["Ti", 0.4669, 0.0538, 0.5363], ["O", 0.6607, 0.6939, 0.3535], ["O", 0.0919, 0.4871, 0.8727], ["Ta", 0.4533, 0.1229, 0.8299], ["O", 0.4101, 0.1727, 0.8851], ["Ti", 0.5639, 0.2794, 0.349], ["O", 0.4275, 0.5266, 0.2881], ["Ti", 0.6072, 0.6721, 0.6203], ["O", 0.9802, 0.7036, 0.656], ["O", 0.1723, 0.1186, 0.5264], ["O", 0.3954, 0.2219, 0.386], ["O", 0.1422, 0.7237, 0.5813], ["Ta", 0.2494, 0.4793, 0.321], ["O", 0.1296, 0.959, 0.5986], ["Ta", 0.6688, 0.882, 0.719], ["O", 0.0661, 0.1393, 0.7741], ["O", 0.6203, 0.3195, 0.4305], ["Ti", 0.8236, 0.8189, 0.3671], ["Ti", 0.6768, 0.2249, 0.6441], ["Ti", 0.7096, 0.9981, 0.6085], ["Ta", 0.4324, 0.7698, 0.4712], ["Ta", 0.5007, 0.537, 0.5003], ["O", 0.5849, 0.0621, 0.6007], ["O", 0.2105, 0.8586, 0.3377], ["O", 0.3981, 0.1366, 0.5784], ["O", 0.9255, 0.9203, 0.501], ["O", 0.9427, 0.48, 0.5956], ["O", 0.3873, 0.1049, 0.4813], ["O", 0.6237, 0.8303, 0.6027], ["Ti", 0.2585, 0.1326, 0.5958], ["O", 0.2809, 0.1743, 0.6654], ["O", 0.7134, 0.6048, 0.6336], ["O", 0.8753, 0.6346, 0.5573], ["O", 0.2058, 0.5537, 0.61], ["Ta", 0.0893, 0.9659, 0.4882], ["O", 0.2697, 0.6539, 0.4491], ["O", 0.6192, 0.634, 0.548], ["O", 0.7004, 0.3708, 0.6189], ["O", 0.0977, 0.8176, 0.4929], ["O", 0.3905, 0.7201, 0.543], ["O", 0.7186, 0.0172, 0.3312], ["O", 0.2305, 0.3937, 0.6775], ["O", 0.5095, 0.1458, 0.6741], ["Ti", 0.0252, 0.6702, 0.531], ["O", 0.2866, 0.6578, 0.3118], ["Ta", 0.8275, 0.5497, 0.6241], ["O", 0.4266, 0.9421, 0.7394], ["Ti", 0.0319, 0.7186, 0.3351], ["Ta", 0.8984, 0.388, 0.3356], ["O", 0.1433, 0.4206, 0.7806], ["O", 0.4951, 0.3796, 0.5161], ["O", 0.167, 0.4025, 0.2587], ["O", 0.7999, 0.5318, 0.7919], ["O", 0.892, 0.3828, 0.4104], ["O", 0.3043, 0.931, 0.8267], ["O", 0.4305, 0.938, 0.3177], ["O", 0.092, 0.5866, 0.7329], ["O", 0.8127, 0.9908, 0.6614], ["Ta", 0.5184, 0.5388, 0.3593], ["O", 0.1283, 0.0278, 0.4222], ["Ti", 0.3818, 0.2447, 0.7217], ["Ta", 0.4512, 0.2678, 0.4576], ["Ta", 0.268, 0.4416, 0.6111], ["Ti", 0.9475, 0.0548, 0.7134], ["O", 0.6036, 0.1342, 0.3899], ["O", 0.3094, 0.3191, 0.7551], ["O", 0.0985, 0.4469, 0.3603], ["Ta", 0.4326, 0.8734, 0.8005], ["Ta", 0.7329, 0.2418, 0.4551], ["Ti", 0.1566, 0.307, 0.7407], ["O", 0.0216, 0.5549, 0.4852], ["O", 0.2155, 0.0895, 0.3189], ["O", 0.7306, 0.3356, 0.3276], ["O", 0.0134, 0.1675, 0.4817], ["O", 0.8162, 0.2126, 0.6143], ["O", 0.7785, 0.0175, 0.5407], ["Ta", 0.3174, 0.0166, 0.2977], ["O", 0.3779, 0.5561, 0.3778], ["O", 0.9632, 0.5509, 0.3108], ["O", 0.1372, 0.4014, 0.4629], ["O", 0.2653, 0.9271, 0.6746], ["O", 0.8069, 0.913, 0.4183], ["O", 0.7372, 0.2722, 0.712], ["O", 0.6106, 0.981, 0.6814], ["O", 0.8596, 0.3114, 0.5083], ["O", 0.1312, 0.6694, 0.3848], ["O", 0.3027, 0.7004, 0.8147], ["Ta", 0.9031, 0.093, 0.3175], ["O", 0.6154, 0.2711, 0.8072], ["O", 0.5558, 0.8342, 0.7766], ["O", 0.9251, 0.7485, 0.3746], ["O", 0.8318, 0.515, 0.7031], ["O", 0.9931, 0.1249, 0.2528], ["O", 0.5288, 0.4882, 0.4295], ["Ti", 0.3, 0.7726, 0.3565], ["Ta", 0.097, 0.878, 0.6655], ["O", 0.0242, 0.7835, 0.2734], ["O", 0.0638, 0.811, 0.7438], ["Ti", 0.207, 0.1766, 0.3736], ["O", 0.442, 0.5555, 0.6229], ["O", 0.3336, 0.4767, 0.523], ["Ta", 0.1814, 0.2916, 0.5074], ["O", 0.0907, 0.3377, 0.5658], ["O", 0.2647, 0.2938, 0.5789], ["O", 0.0237, 0.1401, 0.3676], ["Ta", 0.8536, 0.0288, 0.4766], ["O", 0.4749, 0.9334, 0.4939], ["O", 0.871, 0.9194, 0.3125], ["O", 0.6198, 0.1814, 0.51], ["O", 0.4592, 0.8407, 0.3972], ["O", 0.0259, 0.9725, 0.6895], ["O", 0.5604, 0.4221, 0.3308], ["O", 0.5275, 0.0131, 0.8438], ["O", 0.0241, 0.6245, 0.8179], ["O", 0.8139, 0.9598, 0.7595], ["Ta", 0.977, 0.6385, 0.7474], ["O", 0.014, 0.2164, 0.6975], ["Ta", 0.4421, 0.9714, 0.6607], ["O", 0.2706, 0.968, 0.2338], ["O", 0.479, 0.1704, 0.2977], ["H", 0.091, 0.8297, 0.2481], ["H", 0.0239, 0.0684, 0.2437], ["H", 0.4338, 0.4832, 0.2578], ["H", 0.1218, 0.3173, 0.2445], ["H", 0.0406, 0.4989, 0.898], ["H", 0.0945, 0.1069, 0.8018], ["H", 0.8102, 0.532, 0.8292], ["H", 0.232, 0.9124, 0.8052]]}, "definitions": "The barrier for holes is the channel's valence edge less the insulator's, and that for electrons is the insulator's conduction edge less the channel's. By our own rule, the glass's valence edge passes over one filled level for every 20 anions, which in oxides usually puts it 0.2 to 0.7 eV under the highest, and with nitrogen can put it further. Its conduction edge passes over up to as many empty levels that are spread over fewer than ten atoms.", "run_times": ["r²SCAN and HSE06 on the channel in our DFT code, 2 runs (3 to 12 atoms): 17 to 235 s each on 16 vCPUs (AMD EPYC, Intel Xeon).", "melt, quench and vibrations of the glass with PET-MAD, 6 runs (99 atoms): 1,526 to 2,087 s each on 4 vCPUs (AMD EPYC).", "r²SCAN relaxation of the glass in our DFT code, 6 runs (99 atoms): 142 to 1,364 s each on 16 vCPUs (AMD EPYC, Intel Xeon).", "levels of the glass in our DFT code, once with HSE06 and twice with dielectric-dependent PBE0, 6 runs (99 atoms): 264 to 452 s each on 16 vCPUs (AMD EPYC, Intel Xeon).", "melt and quench of the film with PET-MAD, 16 runs (144 atoms): 1,067 to 2,737 s each on 4 vCPUs (AMD EPYC, Intel Xeon).", "relaxation of the sheet on the film with PET-MAD and D3, 16 runs (180 atoms): 475 to 878 s each on 4 vCPUs (AMD EPYC).", "r²SCAN+rVV10 relaxation of the stack in our DFT code, 16 runs (180 atoms): 129 to 225 s each on 16 vCPUs (AMD EPYC, Intel Xeon)."]}